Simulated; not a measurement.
{"material": "amorphous SiO₂/largely crystalline HfO₂ with an oxide layer of 50% B and 50% Mg", "family": "dipole layers between amorphous silica and largely crystalline hafnia", "design": {"dopant": "Mg", "codopant": "B", "share": 50}, "added_cations_1e14_per_cm2": {"B": 3.63, "Mg": 3.63}, "method": "Learned potentials made this structure. NEP89 quenched the two films, and PET-MAD relaxed them, and then, with every mass set to 25 u, melted the middle of the stack at 5000 K, held it at 3200 K for 4.5 ps, cooled it to 1400 K in 9 ps and then to 100 K, and relaxed it. r²SCAN at 500 eV (PAW, Γ point, dipole correction) then relaxed it for up to 12 steps, towards 0.12 eV/Å. Atoms tagged 0 stayed where the potentials put them, and those tagged 2 moved as one body. The undoped stacks' and crystalline oxides' values were calculated beforehand in the DFT code, with the same PAW files. A threshold shift is the vacuum step of a blank, which is the same stack with a layer of HfO₂, less this stack's.", "check_against_measurements": "This method missed its check: for six elements, differences between mean shifts were 0.32 V off, where 0.25 was allowed and predicting no change gives 0.44. That supports a large change's direction, and not its size. The other quantities are unchecked.", "limits": "There is no silicon channel, gate metal or fixed charge, and the layer was put at the interface by hand. The potentials have no explicit long-range electrostatics. PET-MAD's energies favour large dipoles more than r²SCAN's do, so it probably exaggerates differences between layers. The slab's free faces can set its gap. The melt's height is fixed by an assumed volume for each oxide, which the added thickness mostly repeats.", "note": "This is one small glass. Its step scatters from glass to glass by 0.6 to 1.2 V, depending on the layer, so only the mean of many is a prediction. A state's shares are as the DFT code divides it among the atoms, and another division would give other shares.", "zero_of_the_shifts": "The blank only adds HfO₂ to HfO₂, which should shift nothing, yet its vacuum step lies 0.26 ± 0.05 V from that of the stack with no layer, for an unknown cause. So the zero of these shifts is unsure by about that much, and those from the blank were mostly more negative than the measured ones. This layer's mean shift is negative from the blank and positive from the stack with no layer, so the calculation doesn't show which way it moves a threshold.", "threshold_shift_of_all_cells_V": {"mean": -0.23, "standard_error": 0.079, "cells": 127, "mean_from_the_stack_with_no_layer": 0.039}, "r2SCAN": {"vacuum_step_hafnia_less_silica_eV": -0.825, "slab_gap_eV": 4.471, "highest_filled_state_shares": {"O": 0.95, "Si": 0.0, "Hf": 0.05, "B": 0.0, "Mg": 0.0}, "lowest_empty_state_shares": {"O": 0.39, "Si": 0.0, "Hf": 0.61, "B": 0.0, "Mg": 0.0}, "threshold_shift_V": -0.465, "largest_force_left_eV_per_angstrom": 0.218, "dopants": {"B": {"effective_coordination_number": 2.97, "oxygen_bond_angstrom": 1.364, "share_of_its_oxygens_on_Si": 0.2, "share_of_its_oxygens_on_Hf": 0.7}, "Mg": {"effective_coordination_number": 4.06, "oxygen_bond_angstrom": 2.002, "share_of_its_oxygens_on_Si": 0.27, "share_of_its_oxygens_on_Hf": 0.67}}, "Si_O_Si_bridges": 44, "oxygens_on_one_Si": 8, "O_O_bonds": 0}, "structure_from_the_learned_potentials": {"cell_angstrom": [10.5, 10.5, 28.0], "elements": "O O O Si O Si Si Si Si O O O Si O O Si O O Si O Si O O Si O Si O Si O Si O O O O O Si O O Si O Si O O O O O O Si O O O O O O O Si O Si Si Si Si O Si O O O O O Si O O O O Hf O Hf Hf O O O O O O O O O Hf Hf O O O Hf O Hf O O O O Hf O Hf O O O Hf O Hf Hf O O O O Hf Hf Hf O Hf Hf O Hf O O O Hf Hf Hf O O O Hf O Hf O O O O O O O O Hf O O O O O O B B Mg O O B Mg Mg B O O O O O Mg", "tags": "101001111001011111000011000010001111110101010010000100011110101101010100221221221222211121211122222122112111212212211112111122121221112121111222111111111111111111", "positions_angstrom": [[2.22, 5.056, 10.404], [8.64, 5.703, 7.439], [2.415, 9.855, 8.93], [5.654, 4.928, 6.629], [6.681, 10.021, 8.738], [5.9, 0.892, 9.076], [7.721, 1.857, 14.435], [1.504, 5.512, 11.806], [1.406, 4.688, 9.049], [6.353, 4.644, 8.076], [8.553, 8.902, 7.321], [10.031, 2.496, 11.411], [1.719, 0.686, 8.42], [7.634, 1.772, 12.795], [10.423, 5.088, 11.629], [10.185, 9.197, 10.716], [4.684, 0.158, 9.962], [0.355, 10.382, 11.57], [2.967, 1.622, 5.851], [2.766, 3.223, 5.54], [8.082, 9.222, 8.818], [2.188, 3.916, 7.909], [7.719, 7.852, 9.644], [0.767, 1.42, 11.311], [8.873, 7.211, 5.292], [7.969, 4.474, 8.286], [9.904, 9.843, 5.28], [2.728, 4.519, 6.493], [8.94, 2.817, 14.946], [0.227, 0.651, 5.821], [0.451, 7.987, 6.661], [4.494, 1.259, 5.357], [5.62, 3.51, 12.083], [9.294, 9.96, 9.58], [8.35, 4.36, 9.904], [2.326, 8.317, 9.264], [1.434, 1.499, 9.821], [6.303, 9.015, 11.51], [8.563, 2.838, 5.898], [1.802, 1.612, 12.594], [8.208, 5.837, 5.868], [6.601, 1.8, 10.252], [2.876, 1.287, 7.445], [5.267, 0.842, 12.371], [8.455, 3.114, 7.512], [5.592, 3.574, 5.764], [1.814, 7.086, 12.144], [9.53, 8.482, 6.107], [0.432, 0.506, 7.436], [6.58, 5.996, 5.821], [1.726, 0.815, 5.159], [0.811, 8.257, 9.975], [4.114, 5.325, 6.755], [0.811, 6.047, 8.448], [7.326, 1.817, 5.482], [7.57, 7.971, 11.266], [3.708, 9.306, 12.232], [5.032, 10.048, 11.443], [3.336, 7.678, 11.906], [1.43, 6.865, 7.196], [6.275, 2.095, 11.889], [1.761, 5.754, 6.044], [9.753, 3.919, 10.64], [0.168, 3.744, 9.338], [8.563, 4.352, 5.212], [4.358, 6.844, 12.805], [5.712, 1.647, 7.596], [3.456, 7.754, 10.285], [5.797, 2.002, 6.025], [9.097, 8.477, 11.698], [2.737, 7.598, 7.826], [9.898, 2.016, 5.517], [8.187, 3.091, 21.028], [9.661, 10.09, 22.413], [1.476, 10.132, 16.947], [9.662, 3.09, 22.413], [1.823, 8.34, 21.309], [6.872, 8.358, 19.284], [0.456, 4.838, 22.78], [2.936, 6.59, 21.025], [8.042, 0.535, 15.383], [5.657, 6.592, 20.831], [8.515, 1.341, 22.841], [3.264, 4.84, 22.839], [8.185, 6.593, 21.029], [7.417, 7.082, 17.035], [5.259, 3.79, 15.787], [2.979, 8.567, 17.072], [0.456, 8.341, 22.783], [6.945, 4.838, 19.276], [5.656, 10.09, 20.832], [5.492, 9.79, 18.774], [3.494, 6.667, 15.855], [7.891, 8.815, 16.204], [0.41, 3.089, 20.825], [5.705, 1.34, 22.788], [2.939, 3.09, 21.024], [8.516, 8.342, 22.841], [4.41, 3.089, 22.415], [3.771, 10.37, 17.972], [7.074, 1.341, 21.317], [3.263, 1.341, 22.838], [1.49, 6.971, 16.926], [5.952, 5.316, 14.551], [7.075, 4.841, 21.315], [9.538, 8.47, 14.967], [6.17, 6.574, 18.477], [0.347, 10.18, 18.627], [0.407, 10.089, 20.826], [4.582, 7.932, 18.193], [0.408, 6.591, 20.826], [8.517, 4.843, 22.84], [7.953, 1.137, 17.465], [7.072, 8.342, 21.318], [1.826, 4.839, 21.309], [1.463, 8.474, 19.094], [10.223, 4.136, 15.633], [5.801, 3.257, 18.675], [9.853, 4.485, 17.535], [4.407, 10.09, 22.416], [1.62, 5.271, 15.234], [2.424, 4.763, 12.909], [3.613, 3.952, 14.687], [7.571, 6.309, 14.04], [1.824, 1.341, 21.309], [9.661, 6.591, 22.412], [9.164, 9.682, 17.623], [5.705, 4.84, 22.785], [6.238, 2.414, 14.812], [4.408, 6.589, 22.415], [5.66, 3.089, 20.831], [2.639, 1.388, 17.051], [6.574, 10.056, 17.141], [1.263, 3.246, 14.262], [3.263, 8.34, 22.837], [3.837, 9.139, 15.382], [0.456, 1.341, 22.78], [6.608, 1.255, 19.12], [1.589, 4.775, 19.224], [7.063, 2.927, 17.204], [0.42, 3.23, 18.663], [2.935, 10.091, 21.025], [8.184, 10.091, 21.028], [5.704, 8.34, 22.79], [9.578, 1.558, 18.538], [7.379, 6.615, 12.096], [4.319, 2.54, 17.324], [0.159, 8.837, 14.515], [1.835, 2.033, 13.919], [2.966, 10.113, 13.973], [5.223, 4.952, 17.505], [1.264, 9.159, 14.051], [2.224, 6.267, 16.0], [4.814, 7.53, 14.686], [0.892, 6.547, 18.788], [2.299, 4.328, 14.299], [9.232, 5.587, 14.734], [2.506, 1.303, 14.853], [6.789, 8.034, 14.63], [1.232, 2.812, 16.868], [1.656, 1.372, 19.036], [4.585, 4.827, 12.956]]}, "structure_after_r2SCAN": {"cell_angstrom": [10.5, 10.5, 28.0], "elements": "O O O Si O Si Si Si Si O O O Si O O Si O O Si O Si O O Si O Si O Si O Si O O O O O Si O O Si O Si O O O O O O Si O O O O O O O Si O Si Si Si Si O Si O O O O O Si O O O O Hf O Hf Hf O O O O O O O O O Hf Hf O O O Hf O Hf O O O O Hf O Hf O O O Hf O Hf Hf O O O O Hf Hf Hf O Hf Hf O Hf O O O Hf Hf Hf O O O Hf O Hf O O O O O O O O Hf O O O O O O B B Mg O O B Mg Mg B O O O O O Mg", "tags": "101001111001011111000011000010001111110101010010000100011110101101010100221221221222211121211122222122112111212212211112111122121221112121111222111111111111111111", "positions_angstrom": [[2.187, 5.068, 10.392], [8.64, 5.703, 7.439], [2.388, 9.858, 8.95], [5.654, 4.928, 6.629], [6.681, 10.021, 8.738], [5.874, 0.878, 9.053], [7.547, 1.795, 14.293], [1.432, 5.565, 11.759], [1.391, 4.682, 9.039], [6.353, 4.644, 8.076], [8.553, 8.902, 7.321], [10.016, 2.503, 11.378], [1.719, 0.686, 8.42], [7.582, 1.916, 12.664], [10.366, 5.124, 11.576], [10.162, 9.209, 10.689], [4.649, 0.155, 9.924], [0.377, 10.392, 11.506], [2.967, 1.622, 5.851], [2.766, 3.223, 5.54], [8.082, 9.222, 8.818], [2.188, 3.916, 7.909], [7.727, 7.862, 9.666], [0.752, 1.439, 11.249], [8.873, 7.211, 5.292], [7.969, 4.474, 8.286], [9.904, 9.843, 5.28], [2.728, 4.519, 6.493], [8.75, 2.591, 15.108], [0.227, 0.651, 5.821], [0.451, 7.987, 6.661], [4.494, 1.259, 5.357], [5.447, 3.526, 11.96], [9.284, 9.989, 9.56], [8.317, 4.354, 9.899], [2.29, 8.316, 9.242], [1.437, 1.545, 9.78], [6.246, 9.034, 11.476], [8.563, 2.838, 5.898], [1.803, 1.605, 12.513], [8.208, 5.837, 5.868], [6.548, 1.835, 10.186], [2.876, 1.287, 7.445], [5.249, 0.864, 12.315], [8.455, 3.114, 7.512], [5.592, 3.574, 5.764], [1.743, 7.144, 12.085], [9.53, 8.482, 6.107], [0.432, 0.506, 7.436], [6.58, 5.996, 5.821], [1.726, 0.815, 5.159], [0.765, 8.251, 9.933], [4.114, 5.325, 6.755], [0.811, 6.047, 8.448], [7.326, 1.817, 5.482], [7.535, 8.007, 11.29], [3.614, 9.332, 12.171], [4.98, 10.066, 11.42], [3.279, 7.702, 11.842], [1.43, 6.865, 7.196], [6.179, 2.151, 11.79], [1.761, 5.754, 6.044], [9.723, 3.928, 10.62], [0.135, 3.759, 9.312], [8.563, 4.352, 5.212], [4.277, 6.857, 12.731], [5.712, 1.647, 7.596], [3.428, 7.738, 10.236], [5.797, 2.002, 6.025], [9.064, 8.548, 11.698], [2.737, 7.598, 7.826], [9.898, 2.016, 5.517], [7.924, 3.161, 20.83], [9.398, 10.16, 22.215], [1.209, 10.198, 16.79], [9.4, 3.16, 22.215], [1.56, 8.41, 21.112], [6.65, 8.412, 19.047], [0.194, 4.908, 22.583], [2.674, 6.66, 20.827], [7.79, 0.368, 15.076], [5.394, 6.662, 20.634], [8.252, 1.412, 22.644], [3.001, 4.91, 22.642], [7.922, 6.664, 20.831], [7.135, 7.06, 16.709], [5.118, 3.773, 15.651], [2.681, 8.606, 16.949], [0.193, 8.411, 22.586], [6.699, 4.916, 19.08], [5.393, 10.161, 20.634], [5.266, 9.855, 18.581], [3.247, 6.715, 15.712], [7.554, 8.943, 16.013], [0.147, 3.16, 20.627], [5.442, 1.41, 22.59], [2.676, 3.161, 20.827], [8.253, 8.413, 22.644], [4.147, 3.159, 22.217], [3.502, 10.391, 17.854], [6.811, 1.412, 21.119], [3.0, 1.411, 22.64], [1.214, 7.002, 16.754], [5.834, 5.279, 14.452], [6.812, 4.912, 21.117], [9.096, 8.174, 14.712], [5.932, 6.62, 18.229], [0.068, 10.25, 18.433], [0.144, 10.159, 20.628], [4.364, 7.997, 17.978], [0.145, 6.661, 20.628], [8.254, 4.913, 22.643], [7.737, 1.271, 17.212], [6.809, 8.412, 21.12], [1.563, 4.909, 21.112], [1.203, 8.53, 18.893], [10.048, 4.064, 15.52], [5.54, 3.325, 18.522], [9.598, 4.504, 17.38], [4.144, 10.16, 22.218], [1.42, 5.254, 15.131], [2.325, 4.817, 12.866], [3.432, 3.914, 14.618], [7.404, 6.422, 14.14], [1.562, 1.411, 21.111], [9.398, 6.661, 22.215], [8.912, 9.757, 17.384], [5.442, 4.91, 22.588], [6.072, 2.346, 14.669], [4.145, 6.659, 22.218], [5.397, 3.16, 20.633], [2.426, 1.422, 16.926], [6.299, 10.224, 16.944], [1.092, 3.245, 14.099], [3.0, 8.41, 22.64], [3.465, 9.202, 15.234], [0.193, 1.412, 22.583], [6.431, 1.343, 18.923], [1.339, 4.846, 19.031], [6.782, 3.033, 17.012], [0.193, 3.288, 18.502], [2.672, 10.161, 20.828], [7.922, 10.162, 20.831], [5.441, 8.41, 22.593], [9.335, 1.616, 18.332], [7.344, 6.691, 12.176], [4.093, 2.561, 17.209], [-0.284, 8.646, 14.32], [1.724, 2.058, 13.826], [2.528, 10.093, 13.824], [4.957, 4.993, 17.334], [0.818, 9.107, 13.976], [1.987, 6.291, 15.863], [4.535, 7.662, 14.582], [0.602, 6.603, 18.605], [2.139, 4.336, 14.221], [9.017, 5.398, 14.554], [2.31, 1.302, 14.778], [6.426, 8.18, 14.502], [1.026, 2.859, 16.72], [1.401, 1.43, 18.873], [4.483, 4.856, 12.881]]}, "run_times": ["melt and quench of 2 cells with the learned potential PET-MAD, 64 runs (162 atoms): 2,674 to 4,575 s each on 4 vCPUs (AMD EPYC, Intel Xeon).", "r²SCAN relaxation, 128 runs (162 atoms): 99 to 1,332 s each on 16 vCPUs (AMD EPYC, Intel Xeon).", "HSE06 single point, 4 runs (162 atoms): 365 to 832 s each on 16 vCPUs (AMD EPYC, Intel Xeon)."]}